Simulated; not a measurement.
{"material": "amorphous Ge₆S₅₀Te₄₄", "nominal_atomic_percent": {"Ge": 6.0, "S": 50.0, "Te": 44.0}, "how_its_cells_were_made": "A learned potential (a NEP) cooled 6 melts of about 100 atoms (starting temperature 1200 K) at 0.7 K/ps, under 0.3 GPa, and another, PET-MAD, annealed them. VASP, in r²SCAN+rVV10 without spin, then relaxed each glass's atoms and volume at 0 K. The melts were cooled under a load, which was chosen to bring six trial glasses near their measured densities. So fast a quench leaves more disorder than a real glass has, and the composition may really crystallise or unmix.", "cell": "Number 6 of 6. One cell's values scatter about the glass's.", "atoms_in_the_cell": {"Ge": 6, "S": 50, "Te": 44}, "structure": {"method": "A learned potential's quench, last relaxed in r²SCAN+rVV10 by our DFT code.", "cubic_cell_side_angstrom": 14.51, "positions_angstrom": {"Ge": [[3.12, 9.3, 2.36], [11.19, 11.74, 3.25], [14.3, 10.48, 2.58], [0.56, 14.32, 7.49], [4.63, 10.7, 5.19], [13.93, 13.26, 4.86]], "S": [[4.97, 1.54, 3.81], [2.66, 14.29, 8.24], [5.22, 12.21, 9.62], [12.96, 6.67, 1.5], [1.17, 8.94, 3.4], [5.1, 10.73, 0.44], [1.82, 0.47, 12.63], [13.18, 7.39, 9.13], [11.23, 12.37, 1.1], [7.68, 11.25, 2.74], [13.87, 1.22, 8.76], [4.97, 9.85, 7.26], [2.64, 11.52, 5.51], [4.45, 5.37, 4.88], [8.23, 4.05, 13.58], [8.23, 8.74, 6.7], [3.26, 11.29, 1.33], [12.54, 2.12, 3.74], [8.13, 7.36, 8.17], [1.69, 1.24, 2.38], [2.32, 2.37, 0.78], [4.81, 8.98, 3.76], [9.26, 10.78, 3.96], [2.37, 6.22, 1.66], [5.0, 11.0, 12.95], [3.5, 7.71, 0.8], [8.19, 8.39, 0.85], [13.73, 13.14, 11.91], [4.45, 3.92, 13.16], [0.79, 13.26, 13.2], [11.88, 7.54, 7.59], [11.96, 4.46, 13.18], [12.45, 1.5, 1.82], [0.13, 4.65, 10.75], [10.9, 2.53, 0.95], [9.76, 6.27, 11.0], [14.11, 12.33, 6.9], [12.48, 9.97, 3.73], [14.51, 12.52, 10.08], [1.04, 2.03, 13.71], [11.72, 13.53, 4.49], [10.35, 1.53, 11.51], [4.51, 3.03, 9.29], [14.17, 10.31, 0.36], [0.55, 0.59, 5.38], [0.38, 12.6, 2.94], [14.36, 9.29, 11.63], [13.7, 4.77, 1.43], [3.18, 8.71, 10.03], [8.59, 9.96, 14.2]], "Te": [[3.59, 14.29, 2.9], [6.26, 12.56, 4.23], [6.8, 6.09, 4.52], [14.21, 3.99, 3.64], [2.42, 6.01, 8.51], [3.72, 5.87, 11.94], [11.75, 10.3, 14.51], [6.91, 13.03, 12.94], [9.82, 7.45, 3.69], [5.62, 0.49, 14.26], [7.73, 3.9, 3.23], [1.73, 7.73, 6.43], [10.36, 11.97, 7.55], [13.01, 3.02, 11.51], [7.89, 6.28, 12.53], [1.1, 5.77, 12.67], [3.71, 4.5, 2.77], [13.03, 6.19, 5.8], [10.19, 3.67, 8.43], [10.78, 12.16, 10.25], [5.69, 6.71, 8.32], [6.18, 14.41, 7.09], [2.49, 10.12, 7.76], [7.8, 10.95, 7.73], [10.43, 1.1, 7.46], [10.44, 6.76, 1.06], [7.92, 9.65, 11.76], [10.6, 5.16, 4.92], [13.65, 3.32, 7.41], [13.85, 9.86, 9.36], [6.46, 4.33, 0.7], [9.81, 14.36, 13.03], [11.74, 6.7, 12.37], [10.42, 9.45, 10.64], [6.44, 3.99, 8.2], [8.89, 1.15, 0.83], [8.35, 1.02, 5.72], [1.74, 3.99, 6.73], [2.22, 9.86, 11.89], [6.7, 14.03, 10.21], [4.37, 1.82, 6.14], [8.2, 2.97, 10.27], [5.18, 2.04, 11.59], [2.74, 12.59, 10.1]]}}, "density": {"method": "The volume that VASP's r²SCAN+rVV10 gave after the learned potential's quench.", "known_error": "It was about 4% under the measured density in 32 chalcogenide glasses and films.", "g_per_cm3": 4.16}, "thermal_conductivity": {"method": "Calculated by the harmonic theory of Allen and Feldman, in r²SCAN+rVV10 without spin, by our plane-wave PAW DFT code. That relaxed the cell's atoms again at its volume, to 0.003 eV/Å, and found its force constants by perturbation theory, at 300 eV and Γ. They were interpolated to 4×4×4 wavevectors. The long-ranged forces of the Born charges are left out in this cell, where the filled and empty levels at that k-point, which may be a defect's, lie within 0.5 eV, and the levels there are smeared by 0.05 eV. A mode's diffusivity sums its couplings to the others by the heat flux, and we gave that sum's delta function a Gaussian's standard deviation of 0.41 meV, which is four spacings of the lower half of the modes. The modes have Bose–Einstein statistics, and the structure is frozen at every temperature. Anharmonicity, the long free paths of sound waves, any electrons' heat and a film's interfaces are left out.", "known_error": "It usually reads low, and it failed its check on changes. For about 35 chalcogenide glasses and films at room temperature, it gave a median of about 0.75 of the measured value, and 0.6 to 1.15 for eight in ten. Most bulk selenides read about 0.7, as did Ge₂Sb₂Te₅, the best-measured film, while one laboratory's films and two Te-rich glasses mostly read high. It followed the changes among bulk Ge–Ga–Se glasses, but among like tellurides it did worse than assuming none. Other temperatures are unchecked, and many such glasses soften or crystallise below 600 K.", "at_300_k_w_per_m_k": 0.142, "along_x_y_and_z_at_300_k_w_per_m_k": [0.144, 0.138, 0.143], "by_temperature_w_per_m_k": {"100 K": 0.131, "150 K": 0.137, "200 K": 0.14, "250 K": 0.141, "300 K": 0.142, "400 K": 0.142, "500 K": 0.143, "600 K": 0.143}}, "run_times": ["r²SCAN+rVV10 relaxation, perturbation theory and Allen–Feldman sums in our DFT code (100 atoms): 848 s on 16 vCPUs (AMD EPYC)."]}